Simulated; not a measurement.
{"formula": "LaCu2GaGe", "space_group": "P4/nmm", "property": "Bader charges", "method": {"name": "r²SCAN, with Bader's analysis of the density", "program": "our DFT code", "known_error": "In our tests on over 100 crystals, our DFT code's and VASP's mean charges of an element differed by 0.01 e in the median, and by about 0.3 e at most, in perchlorates, where our DFT code's match a calculation with all the electrons."}, "notes": ["Sites are numbered by element in the order of the structure's list, and are given only where an element's atoms differ by 0.05 e or more.", "A Bader charge is not an oxidation state: in a salt it's usually smaller, and in an alloy it also counts how the atoms share the space.", "Our own script averages the atoms' charges, and gives any maximum of the density on a bond between two like atoms of a non-metal or metalloid to those atoms.", "Electrons between the atoms, as in an electride, count as an atom's unless the density has a maximum there."], "structure": {"origin_choice": 2, "cell": {"a": 4.223, "c": 10.141}, "sites": [["La", "2c", 0.25, 0.25, 0.2428], ["Cu", "2a", 0.75, 0.25, 0], ["Cu", "2c", 0.25, 0.25, 0.6306], ["Ga", "2b", 0.75, 0.25, 0.5], ["Ge", "2c", 0.25, 0.25, 0.871]], "relaxed_in": "r²SCAN", "starting_structure": "a calculated one from the Open Quantum Materials Database"}, "values": {"mean_charges_e": {"La": 1.53, "Cu": -0.37, "Ga": -0.14, "Ge": -0.64}, "charges_of_unlike_sites_e": {"Cu1": -0.2, "Cu2": -0.55}, "mean_basin_volumes_Å3": {"La": 21.5, "Cu": 15.6, "Ga": 17.8, "Ge": 20.1}}, "ground_state": {"method": "r²SCAN", "program": "our DFT code", "energy_above_hull_meV_per_atom": 0, "magnetic_order": "none"}, "run_times": {"this_property": ["Our DFT code, r²SCAN single point with Bader charges (10 atoms, 486 k-points): 37 s on 4 vCPUs (AMD EPYC)."]}}